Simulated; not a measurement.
{"formula": "Ru2MnAl", "space_group": "P4/mmm", "property": "electric field gradients and quadrupole couplings", "method": {"name": "r²SCAN", "program": "dft", "known_error": "In our tests on 74 crystals, none a known magnet or with a U, 83 quadrupole couplings lay typically 10% from the measured ones, but small ones can be far off, and in four salts with nearly degenerate d orbitals Fe's Mössbauer splittings were mostly 1.6 to 3 times too large."}, "notes": ["The gradients are for atoms at rest. Vzz is the tensor's principal value of largest size. A coupling is the size of eQVzz/h, for the isotope's tabulated quadrupole moment Q (Stone, IAEA, INDC(NDS)-0833, 2021).", "The gradients are those of the magnetic state, whose order, uneven filling of the orbitals or slight distortion can give a site a gradient or an asymmetry that the structure's symmetry forbids. Where it makes a site's atoms differ, the largest is given. An NQR line leaves out the hyperfine field of that order, which would split it.", "The remaining notes are on the crystal's structure and ground state.", "r²SCAN can give a metal moments that are too large, or that the real one lacks, and can choose the wrong order."], "caution": "Some of these results are doubtful; see the notes after them.", "values": {"sites": {"Ru": {"Vzz_1e21_V_per_m2": 2.84, "asymmetry": 0.5, "isotope": "101Ru", "quadrupole_coupling_size_MHz": 31.6, "highest_NQR_line_MHz": 9.08}, "Mn": {"Vzz_1e21_V_per_m2": 0.36, "asymmetry": 0.0, "isotope": "55Mn", "quadrupole_coupling_size_MHz": 2.9, "highest_NQR_line_MHz": 0.869}, "Al": {"Vzz_1e21_V_per_m2": 0.34, "asymmetry": 0.0, "Vzz_axis": "along c", "isotope": "27Al", "quadrupole_coupling_size_MHz": 1.21, "highest_NQR_line_MHz": 0.362}}}, "structure": {"cell": {"a": 4.222, "c": 2.973}, "sites": [["Ru", "2e", 0, 0.5, 0.5], ["Mn", "1a", 0, 0, 0], ["Al", "1c", 0.5, 0.5, 0]], "relaxed_in": "r²SCAN", "starting_structure": "a calculated one from the Open Quantum Materials Database"}, "ground_state": {"method": "r²SCAN", "program": "dft", "energy_above_hull_meV_per_atom": 24, "magnetic_order": "antiferromagnetic"}, "notes_on_the_results": {"notes": ["By Löwdin's projections, Al's p orbital along the axis of Vzz holds 0.73 electrons, and the two across it 0.82 each on average. These counts move charge from anions to cations, so they compare only between sites with like neighbours, and to about 0.03 electron. In our tests an imbalance of under 0.2 electron followed the gradient poorly.", "At Ru and Mn, a coarser mesh of k-points may change the gradient by up to a quarter, or by 0.04 × 10²¹ V/m² where it is small.", "The remaining notes are on the crystal's structure and ground state.", "The crystal lies 24 meV per atom above another structure of this formula, one from the Materials Project in space group Fm-3m."]}, "run_times": {"this_property": ["r²SCAN single point with electric field gradients, 2 runs (8 atoms, spin-polarised): 15 s (1,944 k-points) and 32 s (16×16×16 k-mesh) on 16 vCPUs (Intel Xeon).", "r²SCAN single point (8 atoms, 2,048 k-points, spin-polarised): 21 s on 16 vCPUs (Intel Xeon).", "Together these used 18 vCPU-minutes."]}}